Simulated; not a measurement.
{"formula": "TiCo2Zn", "space_group": "Fm-3m", "property": "plasma frequency and Fermi velocity", "method": {"name": "r²SCAN", "program": "The DFT code and BoltzTraP2 26.3.1", "known_error": "In our tests on 28 metals, its plasma frequencies missed the measured ones by 13% in the median and were mostly too high, most of all in the magnets Fe and FeSn, at 1.7 and 2.6 times the measured."}, "notes": ["BoltzTraP2 interpolated the bands from 486 irreducible k-points. The sums over the Fermi surface are at 300 K, without spin–orbit coupling, averaged over magnetic domains. The plasma frequency is Drude's, unscreened. All electrons are taken to have one mean free path λ, which isn't calculated. Correlations that make electrons heavier are left out.", "These are the figures of the magnetic order that is given, and can change much with that order.", "The remaining notes are on the crystal's structure and ground state.", "r²SCAN can give a metal moments that are too large, or that the real one lacks, and can choose the wrong order."], "caution": "The crystal's structure or ground state is in some doubt; see the notes after the results.", "values": {"plasma_frequency_eV": 3.58, "rms_fermi_velocity_1e5_m_per_s": 3.58, "resistivity_times_mean_free_path_1e-16_ohm_m2": 15.8}, "structure": {"cell": {"a": 5.803}, "sites": [["Ti", "4a", 0, 0, 0], ["Co", "8c", 0.25, 0.25, 0.25], ["Zn", "4b", 0.5, 0.5, 0.5]], "relaxed_in": "r²SCAN", "starting_structure": "a calculated one from the Open Quantum Materials Database"}, "ground_state": {"method": "r²SCAN", "program": "dft", "energy_above_hull_meV_per_atom": 0, "magnetic_order": "antiferromagnetic"}, "notes_on_the_results": {"notes": ["On their own k-mesh, these sums have 0.47 states per eV and atom at the Fermi level.", "The remaining notes are on the crystal's structure and ground state.", "In its magnetic order, a distortion strains the crystal by up to 1.9%, which is averaged out in the structure that is given."]}, "run_times": {"this_property": ["r²SCAN single point with band energies, 5 runs (8 atoms, 864 k-points, spin-polarised): from 11 s (bands at 84 k-points) to 23 s (bands at 320 k-points) on 16 vCPUs (AMD EPYC), summing to 85 s.", "BoltzTraP2, band interpolation and Boltzmann transport, 3 runs (8 atoms, 12 bands): from 7 s (84 irreducible k-points) to 12 s (486 irreducible k-points) on 4 vCPUs (AMD EPYC), summing to 28 s.", "Together these used 25 vCPU-minutes."]}}